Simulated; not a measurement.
{"formula": "CdTiO3", "space_group": "R-3", "property": "quasiparticle band gap", "method": {"name": "G₀W₀ from r²SCAN, without phonons or spin–orbit coupling, but for the values that name the coupling", "program": "dft", "known_error": "In our tests on 47 oxides of early transition metals, G₀W₀ from r²SCAN was nearly always too wide: by 0.3 eV on average against ten band gaps, and by 1.2 against 37 edges of absorption. With Ti, V or Cr that is probably partly because our basis is incomplete."}, "notes": ["For the gap with spin–orbit coupling, each band edge is moved as the coupling moves it in r²SCAN.", "Excitons absorb light below this gap: by some tens of meV in a covalent semiconductor, by up to several tenths of an eV in an oxide, and by 1 to 4 eV where molecular ions or separate groups, such as NO₂⁻ or VO₄³⁻, hold them.", "The DFT code gives the quasiparticle levels, and our own scripts extrapolate them in plane waves and k-points and interpolate them onto a denser mesh of k-points.", "Coordinates of k are in the reciprocal axes of the conventional cell."], "structure": {"cell": {"a": 5.247, "c": 14.866}, "sites": [["Cd", "6c", 0, 0, 0.1368], ["Ti", "6c", 0, 0, 0.3505], ["O", "18f", 0.0112, 0.3896, 0.9259]], "relaxed_in": "r²SCAN", "starting_structure": "a calculated one from the Materials Project"}, "values": {"band_gap_eV": 4.85, "gap_type": "indirect", "valence_top_at": "near k = (0.5, −0.47, 0.44)", "conduction_bottom_at": "near k = (0, 0.24, 0.1)", "least_direct_gap_eV": 4.96, "least_direct_gap_at": "Γ", "numerical_error_eV": 0.07, "quasiparticle_weight_at_valence_top": 0.75, "quasiparticle_weight_at_conduction_bottom": 0.76, "gap_between_the_same_states_in_r²SCAN_eV": 3.52, "gap_between_the_same_states_with_bare_exchange_eV": 14.8, "band_gap_with_spin_orbit_eV": 4.85, "least_direct_gap_with_spin_orbit_eV": 4.96}, "measured": ["Measured on TiCdO3 (R-3): band gap 3.98 eV (film, 125.07 nm, UV-Vis transmission).", "Measured on TiCdO3 (R-3): band gap 4.0 eV (film, 151.04 nm, UV-Vis transmission).", "Measured on TiCdO3 (R-3): band gap 4.03 eV (film, 174.85 nm, UV-Vis transmission)."], "ground_state": {"method": "r²SCAN", "program": "dft", "energy_above_hull_meV_per_atom": 0, "band_gap_eV": 3.51, "magnetic_order": "none"}, "notes_on_the_results": {"notes": ["On 64 k-points, with the screening and the empty bands cut off at 100 eV, G₀W₀'s gap is an unconverged 4.66 eV. Extrapolating the mesh, from 32 and 64 points, changes that by 0.00 eV. Extrapolating the basis, by runs with harder PAW files and cutoffs of up to 260 eV on a coarser mesh, and by a remainder that is fitted to higher cutoffs in small cells, changes it by +0.19 eV. An edge lies between the mesh's points, where the correction is interpolated. The numerical error is about ±0.07 eV, mostly from the basis.", "Spin–orbit coupling changes r²SCAN's gap by under 0.02 eV."]}, "run_times": {"this_property": ["G₀W₀@r²SCAN quasiparticle energies with their ground state, 5 runs (10 atoms): from 14 s (4 k-points, 318 bands, 100 eV screening cutoff) to 45 s (4 k-points, 1,175 bands, 260 eV screening cutoff) on 4 vCPUs (Intel Xeon), summing to 2.3 min.", "G₀W₀@r²SCAN quasiparticle energies with their ground state (10 atoms, 4×4×4 k-mesh, 318 bands, 100 eV screening cutoff): 22 s on 16 vCPUs (Intel Xeon).", "r²SCAN single point with band energies, 2 runs (10 atoms, 98 k-points): 3 s (bands at 4 k-points) and 4 s (bands at 8 k-points) on 4 vCPUs.", "r²SCAN+SOC single point with band energies (10 atoms, 98 k-points, with a search for the band edges over many further k-points): 12 s on 4 vCPUs (Intel Xeon 6975P-C).", "Together these used 16 vCPU-minutes."]}}